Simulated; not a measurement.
{"formula": "CaTa4O11", "space_group": "P6_322", "property": "pair of antisites", "of": {"defect": "Ca and Ta on each other's sites", "charge": 0}, "method": {"name": "r²SCAN supercell, relaxed in a fixed cell", "program": "dft", "known_error": "It wasn't checked against measurement; in seven tests a larger cell changed it by up to 0.34 eV, and may change it by more where the two atoms aren't neighbours or leave their sites."}, "notes": ["Two nearby atoms of unlike elements, from among Ca and Ta, were exchanged in a supercell of 96 atoms that repeats every 10.8 Å, and all atoms were relaxed in the fixed cell.", "Only the neutral defect was calculated, though in a crystal with a gap a charged one may cost less.", "An element's sites are numbered in the order in which the structure lists them.", "The values leave out spin–orbit coupling.", "The remaining notes are on the crystal's structure and ground state.", "In a wide-gap oxide of Ti, V, Nb, Ta, Mo or W, the gap in r²SCAN is typically 0 to 15% below the measured edge of absorption, by our tests.", "With spin–orbit coupling a gap in r²SCAN is usually too narrow, so it needn't be nearer the real one than the gap without."], "values": {"energy_to_exchange_two_nearby_atoms_eV": 3.82}, "structure": {"cell": {"a": 6.221, "c": 12.287}, "sites": [["Ca", "2c", "1/3", "2/3", 0.25], ["Ta", "2d", "1/3", "2/3", 0.75], ["Ta", "6g", 0.6415, 0, 0], ["O", "4f", "1/3", "2/3", 0.034], ["O", "6g", 0.2457, 0, 0], ["O", "12i", 0.0545, 0.4343, 0.6557]], "relaxed_in": "r²SCAN", "starting_structure": "a measured one from the Crystallography Open Database"}, "ground_state": {"method": "r²SCAN", "program": "dft", "energy_above_hull_meV_per_atom": 0, "magnetic_order": "none"}, "notes_on_the_results": {"notes": ["The cheapest pair is Ca–Ta1 (3.59 Å), whose exchange takes 3.82 eV.", "The mean distance to the atoms that were nearest to each site goes from 2.51 to 2.29 Å with Ta on Ca's site and from 1.98 to 2.31 Å with Ca on Ta1's site. The distances that shorten by 0.4 Å or more, to under 3.6 Å, are 2 O–Ta from 2.46 to 1.92 Å, 4 O–O from 3.75 to 2.90 Å, 4 O–O from 3.79 to 3.09 Å and 1 O–O from 3.82 to 3.36 Å. Besides, 2 O move by 0.7 Å.", "The crystal's gap in r²SCAN is 4.09 eV, and the swap leaves no level deep in it, and no free electrons or holes. Its empty levels lie down to about 0.3 eV under the conduction band.", "A learned potential (PET-OMat) gave DFT its first guesses, and found no other low minimum by pushing the atoms around this pair, leaving aside any in which it goes back. Also relaxed: Ca–Ta2 (3.67 Å), 0.68 eV higher."]}, "run_times": {"this_property": ["The learned potential PET-OMat, relaxations of a supercell with an antisite pair (96 atoms, 2 defect positions): 85 s on 16 vCPUs (Intel Xeon).", "r²SCAN relaxation in a fixed cell, 3 runs (96 atoms, 2×2×2 k-mesh): from 4.3 min (11 steps) to 7.6 min (9 steps) on 16 vCPUs, summing to 18 min.", "r²SCAN single point, 5 runs (96 atoms): from 1.9 min to 4.8 min (both of those: 2×2×2 k-mesh, spin-polarised) on 16 vCPUs (AMD EPYC), summing to 16 min.", "r²SCAN single point, 2 runs (32 atoms): 12 s (24 k-points) and 21 s (81 k-points) on 4 vCPUs (AMD EPYC).", "Together these used 9.6 vCPU-hours.", "Its runs, timed or not, include those on the perfect crystal."]}}